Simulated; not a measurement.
{"formula": "CoSe2", "space_group": "Pa-3", "property": "orbital make-up of the electronic states", "method": {"name": "r²SCAN, with Löwdin's projections of the states", "program": "our DFT code", "known_error": "In our tests on 61 crystals, our DFT code and VASP agreed within 0.05 eV on a centre and 1 point on a share nine times in ten, but another choice of orbitals often changes a share by 10 to 60% of itself, and typically moves a centre by 0.1 eV, or by 0.3 for an early metal's d and 0.7 for a metal's p."}, "notes": ["Our DFT code projects the states on free atoms' orbitals, made orthogonal by Löwdin's method, and our own script averages over energy, so counts and shares are approximate.", "A shell's centre is the mean energy of the middle 80% of its filled states, over all its element's atoms, and its marks are the means around their 10% and 90% points. Its count includes its share of the bonds, so a formally empty shell has one too.", "Energies are from the Fermi level, and states are counted down to −12 eV, or −17 for Se 4p. A shell may have gaps between its marks, so its centre is a mean and needn't be a level. Weight in a distant band can pull a mark far out, and the centre too.", "Densities of states are of both spins, and are converged to about 5%, except beside narrow peaks and in dips. Those at the Fermi level are averaged over about 0.1 eV, so beside a steep edge they take in its tail.", "The rest of the states lies in shells that aren't named, such as most elements' outer s, or in no orbital, as between the atoms. Most metals' empty p shells aren't projected on, so their neighbours' counts and shares take in part of that weight.", "These states are calculated without spin–orbit coupling, which would split Se 4p.", "The remaining notes are on the crystal's structure and ground state.", "A real form can lie above another if it is made at high pressure or temperature. DFT can also misrank two forms, as r²SCAN puts rutile above anatase, and hcp Co above bcc.", "Without a U, r²SCAN can turn an insulating sulfide or selenide with moments into a metal, as r²SCAN did GaV₄S₈ in our tests, though most such metals had no gap in HSE06 either.", "r²SCAN can give a metal moments that are too large, or that the real one lacks, and can choose the wrong order."], "caution": "The crystal's structure or ground state is in some doubt; see the notes after the results.", "structure": {"cell": {"a": 5.886}, "sites": [["Co", "4a", 0, 0, 0], ["Se", "8c", 0.381, 0.381, 0.381]], "relaxed_in": "r²SCAN", "starting_structure": "a measured one from the Crystallography Open Database"}, "values": {"filled_shells": {"Co 3d": {"electrons_per_atom": 7.8, "centre_eV": -2.02, "lower_mark_eV": -4.3, "upper_mark_eV": -1.0}, "Se 4p": {"electrons_per_atom": 4.3, "centre_eV": -4.59, "lower_mark_eV": -7.4, "upper_mark_eV": -2.0}}, "states_at_the_fermi_level_per_eV_per_atom": 0.26, "mean_states_per_eV_per_atom_in_ranges_from_the_fermi_level": {"−1.5 to 0 eV": 0.74, "−0.3 to 0 eV": 0.22, "0 to 0.3 eV": 0.39, "0 to 1.5 eV": 0.49}, "shares_at_the_fermi_level_percent": {"Se 4p": 53, "Co 3d": 41, "the rest": 6}, "states_at_the_fermi_level_per_eV_per_atom_of_its_element": {"Co 3d": 0.33, "Se 4p": 0.21}}, "ground_state": {"method": "r²SCAN", "program": "our DFT code", "energy_above_hull_meV_per_atom": 10, "magnetic_order": "ferromagnetic"}, "notes_on_the_results": {"notes": ["Within 1.5 eV of the Fermi level the density of states, per eV and atom and averaged over about 0.1 eV, is highest (2.12) at −1.15 eV. It stays above half of that from −1.83 to −1.02 eV. Within 1.5 eV of the Fermi level it is lowest (0.18) at −0.15 eV.", "The remaining notes are on the crystal's structure and ground state.", "The crystal lies 10 meV per atom above another structure of this formula, one from the Materials Project in space group Pnnm.", "The Co ions lie on a symmetry axis and, by a rough count from the net moment, may have their d level partly filled, and no run started from a Jahn–Teller distortion that alternates from ion to ion. So r²SCAN could have missed a gap that needs such a distortion, or an order of the orbitals or charges."]}, "run_times": {"this_property": ["Our DFT code, r²SCAN single point with density of states (12 atoms, 6×6×6 k-mesh, 11×11×11 k-mesh for the density of states, spin-polarised): 24 s on 16 vCPUs (AMD EPYC)."]}}